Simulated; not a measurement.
{"formula": "CdPtGeO5", "space_group": "C2/c", "property": "point defect", "of": {"defect": "interstitial O"}, "method": {"name": "r²SCAN supercell at one k-point, searched from several starting structures in PBEsol, relaxed in VASP, given its energies by single points in our DFT code, corrected for its size, and set against HSE06's band edges", "program": "VASP 6.6.1 for the supercells' structures, with our DFT code for their energies, our DFT code for the band edges and the permittivity, and pydefect 0.10.1 for the correction", "known_error": "This sort of defect wasn't checked systematically, but donors' levels deeper than 0.1 eV were 0.4 eV from measured ones on average, and anion vacancies' 0.6 eV; formation energies were 0.5 eV off for Schottky and Frenkel pairs, nearly all in halides, and a like calculation of neutral oxygen vacancies was 0.8 eV off. All those tests but the oxygen vacancies' had VASP's energies for the supercells, and not our DFT code's. The cells weren't relaxed again in our DFT code, which would usually change the energies only slightly."}, "notes": ["Charges from 0 to −2 were calculated, in a supercell of 80 atoms whose images lie 10.1 Å apart. There, at one mean-value k-point, away from Γ, VASP relaxed nine defect structures with PBEsol, and then, with r²SCAN, the best at each charge that the defect held. A relaxation stops, often at its first step in the second functional, once it is predicted to gain under 4 meV more in the first or 8 meV in the second, and that gain is counted. One that runs out of steps may have up to 50 meV left. The size correction (after Kumagai and Oba) uses a static permittivity of 9.5 to 16.1 by axis.", "The remaining notes are on the crystal's structure and ground state.", "The gap of an oxide of Zn, Cd, In or tetravalent Sn in r²SCAN is often half the real one."], "caution": "Some of these results are doubtful; see the notes after them.", "values": {"host_band_gap_eV": 2.36, "stable_charges": [0, -2], "further_charges_may_be_stable": true, "transition_levels": [{"charges": "0/-2", "above_valence_band_eV": 0.4, "below_conduction_band_eV": 1.97}], "formation_energy_with_fermi_level_at_valence_band_top_eV": {"0": 2.59, "-2": 3.38}, "formation_energy_with_fermi_level_in_mid_gap_eV": 1.02, "growth_for_these_energies": {"chemical_potentials_from_elements_at_0_K_eV": {"O": -0.39}, "in_equilibrium_with": ["the phases into which the crystal would decompose, in its place", "solid GeO₂ from the Materials Project", "solid Cd₂Ge₃O₈ from Alexandria", "solid Cd₂Pt₃O₈ (structure by analogy)", "solid CdPt₃O₆ from the Materials Project"]}}, "structure": {"cell": {"a": 6.69, "b": 8.858, "c": 7.206, "beta": 114.86}, "sites": [["Cd", "4e", 0, 0.3355, 0.25], ["Pt", "4a", 0, 0, 0], ["Ge", "4e", 0, 0.6848, 0.25], ["O", "4e", 0, 0.0933, 0.25], ["O", "8f", 0.1149, 0.2054, 0.6159], ["O", "8f", 0.1835, 0.4458, 0.9252]], "relaxed_in": "r²SCAN", "starting_structure": "a calculated one from the Alexandria database"}, "ground_state": {"method": "r²SCAN", "program": "our DFT code", "energy_above_hull_meV_per_atom": 38, "magnetic_order": "none"}, "notes_on_the_results": {"notes": ["Aligned by the mean electrostatic potential, HSE06's valence-band top lies 0.92 eV below r²SCAN's, and its conduction-band bottom 0.48 eV above r²SCAN's, whose gap is 0.97 eV with the supercell's settings. These values leave out spin–orbit coupling, which widens the ground state's gap by 0.07 eV. Unless it is said below, a deep level stays put while those edges move, so its depth changes by that edge's shift.", "The formation energies and levels are from single points in our DFT code with r²SCAN, at the same k-point, on the structures that VASP relaxed: the perfect cell's and the defect's at charges of 0, −1 and −2. The elements' energies are our DFT code's too, as the chemical potentials are. The structures, the spins, the orbitals that decide which states count and the trapped hole's binding are VASP's. So are r²SCAN's own gap and band edges above.", "The level (0/−2) is where those two charges cross, but the charge −1 may be stable between them, since the search for a trapped hole found only one that has at most a quarter of its orbital on any one atom, and whose depth this method can't give. Such a carrier can still be a small polaron that one atom shares with its neighbours. By r²SCAN or r²SCAN+rVV10, with the self-interaction taken out, most that we examined had over two thirds of their orbital on seven atoms. The charge of 0 may not be stable at all, since the state at a charge of −1 may lie lower.", "At a charge of −2, it has 2 Ge at 1.83 to 1.87 Å and 1 Cd at 2.20 Å, and one O atom has moved 1.0 Å away from it. At a charge of 0, it has 1 O at 1.43 Å.", "By these energies the crystal can't form from O₂ at 1000 K and 1 bar (−1.10 eV for O), so, of the growths that its competing phases allow, the one that needs the least of that gas is taken, whether or not it is the best. These energies put the crystal 38 meV per atom above its competing phases of other formulas, so it is taken as level with them, which narrows the chemical potentials' range or fixes them. From its element at 0 K, whatever else that would form, it costs 0.38 eV less.", "At a charge of 0 at least one starting structure didn't settle, or rearranged the whole cell, and is left out. No run was made at a positive charge, since the search stops where PBEsol shows no level of the defect's own for more holes, so such a state isn't ruled out.", "These further numbers aren't settled. A state at a charge of −1 isn't counted, since a carrier might trap itself more deeply. If it is counted, then by r²SCAN's own states, at 0, −1 and −2, the metastable (−1/−2) lies 0.33 eV above the valence-band top. A carrier in a wide orbital is counted from its band edge there, and moves with it from r²SCAN to HSE06. The energy of a hole in a wide orbital depends on the cell. At its one k-point, the perfect crystal's highest filled level lies 0.02 eV below the valence-band top. At a charge of −1 the search for a trapped hole found one that is bound by 0.71 eV, but only 21% of it lies on its leading atom. The distortion that traps the hole costs 0.28 eV, so that its light would peak at 1.38 eV.", "With the Fermi level less than 0.67 eV below the conduction-band bottom its energy is below zero, so it would form until it had pushed the Fermi level back.", "The level (0/−2) lies inside r²SCAN's own valence band, and would leave the gap if it moved with that edge to HSE06's. Only its likeliest places were calculated, so a lower one may have been missed. Only the nearest neighbours are listed, so longer bonds may be left out."]}, "run_times": {"this_property": ["Our DFT code, r²SCAN single point (16 atoms, 48 k-points): 11 s on 4 vCPUs (Intel Xeon).", "Our DFT code, HSE06 single point with band energies (16 atoms, 84 k-points, bands at 4 k-points): 83 s on 16 vCPUs (AMD EPYC).", "Our DFT code, r²SCAN single point with band energies (16 atoms, 120 k-points, bands at 4 k-points): 18 s on 4 vCPUs (Intel Xeon).", "Our DFT code, r²SCAN DFPT Γ-point phonons, permittivity and Born charges with their ground state (16 atoms, 144 k-points, further k-points of its own for the field's response): 2.0 min on 16 vCPUs (AMD EPYC).", "pydefect, finite-size charge corrections, 12 runs: 2 to 3 s each on 4 vCPUs, summing to 25 s.", "Our DFT code, r²SCAN single point, 4 runs (1 k-point): from 51 s (80 atoms) to 2.2 min (81 atoms, spin-polarised, charged cell) on 4 vCPUs (Intel Xeon), summing to 5.0 min.", "Its runs, timed or not, include those on the perfect crystal, and any on an element, but not those behind its hull of competing phases."]}}